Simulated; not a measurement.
{"material": "amorphous In₄₈Sn₄₅Ga₇ oxide", "nominal_atomic_percent": {"Ga": 2.57, "In": 17.61, "O": 63.3, "Sn": 16.51}, "how_its_cells_were_made": "The learned potential PET-MAD-S 1.6 cooled 6 melts of about 100 atoms (starting temperature 3300 to 3900 K) at 79 to 220 K/ps, with its pressure corrected to DFT's, to 45% of their starting temperature, and then to 300 K in a few ps. VASP, in r²SCAN+rVV10 without spin, then relaxed each glass's atoms and volume at 0 K. Springs kept the hot anions from pairing. So fast a quench leaves more disorder than a real glass has, and the composition may really crystallise or unmix.", "cell": "Number 1 of 6. One cell's values scatter about the glass's.", "atoms_in_the_cell": {"Ga": 3, "In": 17, "O": 62, "Sn": 16}, "structure": {"method": "A learned potential's quench, last relaxed in r²SCAN+rVV10 by our DFT code.", "cubic_cell_side_angstrom": 10.752, "positions_angstrom": {"Ga": [[8.79, 4.19, 3.93], [4.36, 2.41, 2.07], [6.28, 5.34, 5.35]], "In": [[9.59, 5.58, 0.81], [6.11, 1.99, 5.09], [7.88, 10.06, 5.67], [3.78, 6.02, 9.47], [2.84, 1.19, 5.05], [6.01, 3.01, 9.62], [4.7, 0.22, 10.48], [9.95, 1.86, 6.15], [8.47, 7.45, 3.65], [9.44, 10.43, 1.26], [4.54, 10.37, 7.26], [2.55, 7.4, 6.92], [6.41, 10.13, 2.58], [7.96, 0.28, 8.57], [3.22, 4.5, 4.2], [3.98, 8.06, 4.33], [0.76, 5.06, 8.32]], "O": [[4.36, 7.51, 8.1], [3.31, 10.56, 8.85], [0.54, 9.49, 9.13], [2.41, 6.45, 4.82], [2.32, 3.16, 5.54], [4.49, 4.27, 2.51], [5.36, 8.33, 2.82], [1.48, 4.64, 2.96], [5.2, 6.91, 5.56], [9.73, 0.08, 4.95], [1.93, 10.53, 3.8], [2.18, 4.84, 10.07], [5.75, 9.11, 0.27], [2.73, 7.71, 2.62], [8.13, 8.72, 1.99], [8.01, 4.45, 5.58], [2.14, 2.51, 8.45], [10.19, 3.6, 7.43], [4.66, 4.17, 8.66], [0.02, 1.08, 2.2], [6.63, 3.74, 0.74], [9.69, 7.61, 10.15], [6.17, 10.63, 4.61], [9.81, 6.3, 7.25], [9.18, 3.75, 2.0], [10.67, 8.25, 3.83], [8.32, 9.96, 10.32], [7.64, 6.32, 0.9], [3.58, 10.21, 1.36], [9.73, 5.82, 3.38], [2.91, 7.86, 10.45], [0.33, 3.24, 0.35], [0.56, 9.44, 1.22], [2.61, 5.28, 7.35], [7.82, 1.36, 6.5], [8.16, 0.56, 2.61], [4.35, 1.83, 3.81], [8.54, 1.73, 0.07], [10.22, 3.01, 4.34], [0.73, 8.39, 6.52], [4.4, 1.59, 6.56], [1.23, 0.56, 6.46], [9.06, 9.66, 7.42], [3.34, 9.26, 5.9], [10.13, 1.23, 8.53], [1.63, 0.95, 10.54], [4.89, 6.35, 0.56], [4.17, 2.41, 0.09], [6.64, 5.61, 7.25], [0.57, 6.6, 1.24], [7.19, 3.05, 3.58], [6.03, 0.99, 9.08], [6.38, 9.59, 7.32], [4.95, 4.03, 5.53], [9.69, 4.87, 9.6], [7.43, 7.48, 8.85], [7.82, 3.31, 8.64], [5.8, 1.18, 1.54], [1.15, 7.07, 8.71], [7.76, 7.96, 5.51], [2.37, 2.25, 1.99], [6.9, 5.8, 3.56]], "Sn": [[1.01, 6.65, 3.22], [10.08, 8.11, 8.08], [1.77, 0.21, 1.75], [7.62, 8.14, 10.7], [8.48, 4.87, 7.51], [6.07, 5.34, 1.8], [0.35, 3.02, 2.48], [2.26, 2.91, 10.5], [1.38, 0.47, 8.57], [7.62, 2.27, 1.78], [3.55, 3.47, 7.14], [9.63, 2.85, 9.61], [0.57, 9.7, 5.08], [0.93, 8.04, 10.57], [6.25, 7.58, 7.24], [4.13, 8.18, 1.2]]}}, "density": {"method": "The volume that VASP's r²SCAN+rVV10 gave after the learned potential's quench.", "known_error": "It was 4% from the measured density (root mean square) in 45 oxide glasses and dense films.", "g_per_cm3": 6.75}, "thermal_conductivity": {"method": "Calculated by the harmonic theory of Allen and Feldman, in r²SCAN+rVV10 without spin, by our plane-wave PAW DFT code. That relaxed the cell's atoms again at its volume, to 0.003 eV/Å, and found its force constants by perturbation theory, at 500 eV and Γ. They were interpolated to 4×4×4 wavevectors, with the long-ranged forces of the Born charges. A mode's diffusivity sums its couplings to the others by the heat flux, and we gave that sum's delta function a Gaussian's standard deviation of 1.1 meV, which is four spacings of the lower half of the modes. The modes have Bose–Einstein statistics, and the structure is frozen at every temperature. Anharmonicity, the long free paths of sound waves, any electrons' heat and a film's interfaces are left out.", "known_error": "It usually reads low, and it failed its check on films. For about 55 bulk oxide glasses at room temperature, it gave a median 0.8 of the measured value, and 0.65 to 1.1 for eight in ten. About a quarter of those were measured as diffusivities, which we multiplied by our own heat capacities. For 19 oxide and nitride films the median was 0.8 too, but that range was 0.5 to 1.6, and it predicted the changes between one laboratory's films no better than assuming none. In–Zn and In–Ga–Zn oxides read 0.45 to 0.75, and no oxide of Hf or Zr could be checked. Other temperatures are nearly unchecked, and the cold values can be much lower still, as Si₃N₄'s was at 100 K.", "at_300_k_w_per_m_k": 0.817, "along_x_y_and_z_at_300_k_w_per_m_k": [0.809, 0.829, 0.813], "by_temperature_w_per_m_k": {"100 K": 0.445, "150 K": 0.592, "200 K": 0.695, "250 K": 0.767, "300 K": 0.817, "400 K": 0.878, "500 K": 0.912, "600 K": 0.931}}, "dielectric_response": {"method": "Perturbation theory in r²SCAN+rVV10 by our DFT code, on a shifted 2×2×2 mesh, with the ions' part from the harmonic modes at Γ. One soft mode can dominate that part in a cell.", "known_error": "These weren't themselves checked against measurements. In 356 oxide cells both constants were a median 2% above those of a method in VASP, whose static constant erred by about 25% against measured oxides. That one was 1.6 to 1.8 times too high for five of nine films with much La or Zr, and only 0.4 to 0.6 of the four highest measured constants, those of Nb₂O₅, SrTa₂O₆, LaLuO₃ and a bismuth borate.", "electronic_dielectric_constant": 4.4, "static_dielectric_constant": 15.9, "mean_born_charges_e": {"Ga": 3.15, "In": 3.34, "O": -2.13, "Sn": 4.11}}, "notes_on_the_results": {"remarks": ["1 of the 6 melts showed Bragg peaks at first, and ended amorphous only when cooled again, faster."]}, "run_times": ["r²SCAN+rVV10 relaxation, perturbation theory with a field and Allen–Feldman sums in our DFT code (98 atoms): 589 s on 16 vCPUs (AMD EPYC)."]}